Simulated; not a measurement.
{"formula": "BaCa2Au", "space_group": "Immm", "property": "Bader charges", "method": {"name": "r²SCAN, with Bader's analysis of the density", "program": "our DFT code", "known_error": "In our tests on over 100 crystals, our DFT code's and VASP's mean charges of an element differed by 0.01 e in the median, and by about 0.3 e at most, in perchlorates, where our DFT code's match a calculation with all the electrons."}, "notes": ["A Bader charge is not an oxidation state: in a salt it's usually smaller, and in an alloy it also counts how the atoms share the space.", "Our own script averages the atoms' charges, and gives any maximum of the density on a bond between two like atoms of a non-metal or metalloid to those atoms.", "Electrons between the atoms, as in an electride, count as an atom's unless the density has a maximum there.", "The values leave out spin–orbit coupling."], "values": {"mean_charges_e": {"Ba": 0.95, "Ca": 0.66, "Au": -2.27}, "mean_basin_volumes_Å3": {"Ba": 35.2, "Ca": 31.0, "Au": 51.5}}, "structure": {"cell": {"a": 3.833, "b": 6.053, "c": 12.821}, "sites": [["Ba", "2a", 0, 0, 0], ["Ca", "4j", 0.5, 0, 0.3169], ["Au", "2c", 0.5, 0.5, 0]], "relaxed_in": "r²SCAN", "starting_structure": "a calculated one from the Alexandria database"}, "ground_state": {"method": "r²SCAN", "program": "our DFT code", "energy_above_hull_meV_per_atom": 83, "magnetic_order": "none"}, "notes_on_the_results": {"notes": ["The remaining notes are on the crystal's structure and ground state.", "Another structure of this formula, one from Alexandria in space group Cmcm, lies 39 meV per atom below the crystal."]}, "run_times": {"this_property": ["Our DFT code, r²SCAN single point with Bader charges (4 atoms, 1,536 k-points): 46 s on 4 vCPUs (Intel Xeon)."]}}